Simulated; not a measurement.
{"subject": "A step of wet etching: the Si–H bond of SiH–H on an edge of a ten-atom cage cut from silicon and capped with H, as on a (100) face, attacked in water by water, helped by NH₃, with 3 further water molecules", "context": "The cluster is a free molecule that stands for one site of silicon, with no lattice to hold it. The etchant is met in ammonia and the SC-1 clean. Clusters and etchants are crossed systematically, so this needn't be a workable etch, and one step's rate isn't a film's etch rate.", "cluster_smiles": "[SiH2]1[SiH]2[SiH2][SiH]3[SiH2][SiH]1[SiH2][SiH]([SiH2]2)[SiH:1]3[H:2]", "etchant_smiles": "[OH2:3].N", "numbered_atoms": "1 is the centre, 2 leaves it, and 3 or an atom like it attacks. Protons on N, O, S and halogens are free to move, so the names are of the starting forms.", "total_charge": 0, "method": {"search": "A learned potential (OrbMol-v2), with a correction for the solvent that we fitted to DFT, searched at random for the complexes, intermediates and saddles, with protons passing directly or by way of the other molecules. It kept only paths on which the named etchant breaks the named bond, though a water may bind the centre too, and which leave the cluster's other bonds whole. So an attack by another of the molecules, on another bond or on a capping group may be faster. Most of that search ran on a quicker network that we taught to copy the potential, which then refined the lowest. All structures are closed shells, so no path by way of radicals, or of the solid's own electrons and holes, was searched.", "structures_and_vibrations": "B3LYP-D4 in PySCF, in a C-PCM continuum of water with SMD's radii (but at least 2 Å for metals), then converged the lowest candidates, followed each saddle downhill to both its ends by relaxations in short steps, and gave the vibrations, by differences of its forces. Its basis is def2-SVP on H to F, and def2-TZVP on heavier atoms without the main groups' f functions, with diffuse functions on N, chalcogens and halogens. Every structure, vibration and energy here is from DFT or beyond. ", "energies": "Final energies are single points by PySCF, in the def2-TZVPD basis with density fitting, in SMD's continuum of water at 25 °C, with SMD18's radii for Br and I and at least 2 Å for each metal. Elements past Kr have def2's scalar-relativistic core potentials, and there is no other relativity, no spin–orbit coupling and no counterpoise correction. The second continuum is C-PCM, with 1.2 times the van der Waals radii (1.32 Å for H, and at least 2.4 Å for metals) and no surface tensions. The values in a vacuum are on the same structures. There most ions with two or more negative charges don't bind their last electrons, which only the basis holds in. CCSD(T) is a composite estimate of its basis limit in a vacuum, with ωB97M-V's solvation energy added: Hartree–Fock in quadruple zeta, MP2's correlation extrapolated from triple and quadruple zeta (both by PySCF), and Psi4's DLPNO-CCSD(T) less its local MP2 in triple zeta, with its normal cut-offs, but for a tight one on pairs and looser ones on triples. The bases are jun-cc-pV(n+d)Z for H, B to F and Al to Cl, cc-pwCVnZ for the d block, and aug-cc-pwCVnZ less its highest diffuse shell for the heavier p block, with core potentials from Cu on. The d block's outer cores and the heavier p block's d shells are correlated, and other cores are frozen. On 14 small reactions of ours, the local approximation was 0.014 eV (0.6% of their mean size) from canonical CCSD(T) on average, and at most 0.04 eV (3%), and bound every complex a little too weakly.", "charges_and_bond_orders": "Charges, Wiberg's bond orders (both in intrinsic atomic orbitals) and frontier levels are ωB97M-V's in SMD. Atoms are numbered by their lines in that point's own structure, and angles are in degrees.", "free_energies": "A free energy adds to each method's energy the zero-point and thermal terms of a rigid rotor and harmonic oscillator, with Grimme's free-rotor entropy for soft modes, at 1 mol/L. Each state is the lowest arrangement that was found for it, with no symmetry number or entropy of conformers, so values are for one bond. Changes of conformer and of hydrogen bonds, the moves of protons away from an intermediate's centre or within the reactants' and products' complexes, and a metal's uptake of water are all taken to be fast.", "barriers_and_rates": "The barrier is the largest rise in free energy along the path, from the separate reactants, their complex, or any intermediate that is reached before that rise's top. B3LYP-D4, with estimated thermal terms, judges which minima off the path are so reached. But where such a minimum seemed deep enough to raise the barrier, and its way in lay within about 30 kJ/mol of that top, ωB97M-V at 25 °C settles it for all methods. Every method's barrier is along the path that is lowest by ωB97M-V, which needn't be its own lowest. Rates are Eyring's, with no tunnelling or recrossing. The continuum is that of pure water at 25 °C at every temperature, which is a rough stand-in for a hot or concentrated bath, and its own entropy is counted in the energy. Bringing molecules together costs a gas's entropy here, so a barrier from the separate reactants probably grows too fast with temperature, by roughly 15 kJ/mol in 100 K, and these rates give no reliable activation energy."}, "known_errors": "These calculations missed their check against measurements, in every method. On 31 measured rates of molecules in water, ωB97M-V's barriers are 13 kJ/mol (17%) off on average, which is over a hundredfold in rate. It orders 49 of 53 clearly different pairs of molecules' rates rightly, but its differences are about as far off as the measured ones are large. Against 19 etch rates of Si, Ge and their compounds, each taken as one site's barrier, it's 27 kJ/mol (30%) off, and orders only 16 of 21 clear pairs rightly, so it doesn't predict selectivities. Its 22 activation energies are 30 kJ/mol (51%) too low on average. No molecule tested an oxidation, fluoride's attack on Si, or any bond of Si or Ge but Si–O, and nothing tested HfO₂, ZrO₂, a low-k film or any III–V compound but AlN. For Si–Si and Si–H bonds, ωB97M-V's barriers are 4 kJ/mol (5%) off on average against five etch rates of silicon, in baths with no oxidant. Water's own path also runs in such a bath, so a barrier above water's doesn't mean that this etchant slows the step. In our own tests, three new searches in place of the one, with an earlier and less thorough way of following them up, moved 102 barriers by 4 kJ/mol (6%) on average, 13 of them by over 10, and by at most 26. Converging and vibrating the structures again in a triple-zeta basis on every atom moved 21 smaller cases' barriers by 1.2 kJ/mol (1.4%) on average, and by at most 4. The forces leave out the grid's response. Adding it, on a finer grid, moved 34 structures' free energies by 0.3 kJ/mol on average (0.4% of a typical barrier), and by at most 3.", "separate_reactants": {"about": "The zero of every level is the cluster alone at 1 mol/L, and the etchant together with its waters at 1 mol/L, each in the continuum.", "cluster": {"centre": "Si10", "centre's_charge": 0.24, "centre's_neighbours": [{"atoms": "Si10–H25", "group": "H, which leaves", "length_ang": 1.49, "bond_order": 0.96, "charge": -0.1}, {"atoms": "Si10–Si4", "group": "SiH(Si)(Si)", "length_ang": 2.348, "bond_order": 0.99, "charge": 0.03, "angle_from_the_leaving_atom": 110}, {"atoms": "Si10–Si8", "group": "SiH(Si)(Si)", "length_ang": 2.347, "bond_order": 0.99, "charge": 0.03, "angle_from_the_leaving_atom": 110}, {"atoms": "Si10–H26", "group": "H", "length_ang": 1.49, "bond_order": 0.96, "charge": -0.1, "angle_from_the_leaving_atom": 108}], "highest_filled_eV": -9.508, "lowest_empty_eV": 0.382}, "etchant_with_its_waters": {"molecules": "NH₃ + 4 H₂O", "highest_filled_eV": -10.638, "imaginary_modes_counted_as_real_per_cm": ["34i"]}}, "mechanism": "associative: the centre takes a new group, and the bond breaks afterwards", "lowest_path_found": [{"point": "the reactants' complex", "molecules": "Si₁₀H₁₆ + NH₃ + 4 H₂O", "free_energy_at_25_C_kJ_per_mol": {"ωB97M-V": 27.0, "PBE0-D3(BJ)": 24.6, "r²SCAN-D4": 27.0, "LC-ωPBE-D3(BJ)": 25.1, "ωB97M-V in C-PCM": 36.6}, "energy_without_thermal_terms_by_ωB97M-V_kJ_per_mol": -28.7, "centre": "Si10", "centre's_charge": 0.24, "centre's_neighbours": [{"atoms": "Si10–H11", "group": "H, which leaves", "length_ang": 1.49, "bond_order": 0.96, "charge": -0.1}, {"atoms": "Si10–Si4", "group": "SiH(Si)(Si)", "length_ang": 2.347, "bond_order": 0.99, "charge": 0.03, "angle_from_the_leaving_atom": 110}, {"atoms": "Si10–Si8", "group": "SiH(Si)(Si)", "length_ang": 2.347, "bond_order": 0.99, "charge": 0.03, "angle_from_the_leaving_atom": 109}, {"atoms": "Si10–H31", "group": "H", "length_ang": 1.488, "bond_order": 0.96, "charge": -0.1, "angle_from_the_leaving_atom": 108}], "imaginary_modes_counted_as_real_per_cm": ["4i"]}, {"point": "saddle 1", "what": "Between the two ends of its descents, Si10–O15 forms and H36 moves from O15 to N13.", "unstable_mode_per_cm": "156i", "that_mode_mostly_changes": ["Si10–O15", "O15–H36"], "free_energy_at_25_C_kJ_per_mol": {"ωB97M-V": 79.3, "PBE0-D3(BJ)": 72.1, "r²SCAN-D4": 70.2, "LC-ωPBE-D3(BJ)": 77.0, "ωB97M-V in C-PCM": 83.1}, "energy_without_thermal_terms_by_ωB97M-V_kJ_per_mol": 19.6, "centre": "Si10", "centre's_charge": 0.36, "centre's_neighbours": [{"atoms": "Si10–H11", "group": "H, which leaves", "length_ang": 1.483, "bond_order": 0.94, "charge": -0.12}, {"atoms": "Si10–Si4", "group": "SiH(Si)(Si)", "length_ang": 2.404, "bond_order": 0.88, "charge": -0.03, "angle_from_the_leaving_atom": 101}, {"atoms": "Si10–Si8", "group": "SiH(Si)(Si)", "length_ang": 2.346, "bond_order": 0.98, "charge": 0.03, "angle_from_the_leaving_atom": 117}, {"atoms": "Si10–O15", "group": "OH", "length_ang": 2.419, "bond_order": 0.15, "charge": -0.89, "hydrogen_bonds_accepted": 2, "angle_from_the_leaving_atom": 80}, {"atoms": "Si10–H31", "group": "H", "length_ang": 1.48, "bond_order": 0.93, "charge": -0.13, "angle_from_the_leaving_atom": 117}], "other_changing_bonds": [{"atoms": "N13–H36", "length_ang": 1.133, "bond_order": 0.61}, {"atoms": "O15–H36", "length_ang": 1.437, "bond_order": 0.26}]}, {"point": "intermediate 1", "what": "an adduct", "molecules": "Si₁₀H₁₇O⁻ + NH₄⁺ + 3 H₂O", "free_energy_at_25_C_kJ_per_mol": {"ωB97M-V": 55.8, "PBE0-D3(BJ)": 53.6, "r²SCAN-D4": 52.0, "LC-ωPBE-D3(BJ)": 65.1, "ωB97M-V in C-PCM": 60.0}, "energy_without_thermal_terms_by_ωB97M-V_kJ_per_mol": -10.6, "centre": "Si10", "centre's_charge": 0.61, "centre's_neighbours": [{"atoms": "Si10–H11", "group": "H, which leaves", "length_ang": 1.492, "bond_order": 0.9, "charge": -0.16}, {"atoms": "Si10–Si4", "group": "SiH(Si)(Si)", "length_ang": 2.353, "bond_order": 0.94, "charge": -0.01, "angle_from_the_leaving_atom": 118}, {"atoms": "Si10–Si8", "group": "SiH(Si)(Si)", "length_ang": 2.605, "bond_order": 0.64, "charge": -0.15, "angle_from_the_leaving_atom": 87}, {"atoms": "Si10–O12", "group": "OH", "length_ang": 1.833, "bond_order": 0.43, "charge": -0.87, "hydrogen_bonds_accepted": 2, "angle_from_the_leaving_atom": 94}, {"atoms": "Si10–H31", "group": "H", "length_ang": 1.489, "bond_order": 0.88, "charge": -0.17, "angle_from_the_leaving_atom": 120}]}, {"point": "saddle 2", "what": "Between the two ends of its descents, Si10–H11 breaks and H34 moves from N13 to H11.", "unstable_mode_per_cm": "1096i", "that_mode_mostly_changes": ["N13–H34", "H11–H34"], "free_energy_at_25_C_kJ_per_mol": {"ωB97M-V": 95.7, "PBE0-D3(BJ)": 82.2, "r²SCAN-D4": 79.4, "LC-ωPBE-D3(BJ)": 91.1, "ωB97M-V in C-PCM": 100.9}, "energy_without_thermal_terms_by_ωB97M-V_kJ_per_mol": 44.0, "centre": "Si10", "centre's_charge": 0.63, "centre's_neighbours": [{"atoms": "Si10–H11", "group": "H₂, which leaves", "length_ang": 1.944, "bond_order": 0.27, "charge": -0.28}, {"atoms": "Si10–Si4", "group": "SiH(Si)(Si)", "length_ang": 2.353, "bond_order": 0.94, "charge": 0.01, "angle_from_the_leaving_atom": 80}, {"atoms": "Si10–Si8", "group": "SiH(Si)(Si)", "length_ang": 2.352, "bond_order": 0.94, "charge": 0.02, "angle_from_the_leaving_atom": 79}, {"atoms": "Si10–O14", "group": "OH", "length_ang": 1.749, "bond_order": 0.57, "charge": -0.89, "hydrogen_bonds_accepted": 1, "angle_from_the_leaving_atom": 175}, {"atoms": "Si10–H31", "group": "H", "length_ang": 1.482, "bond_order": 0.91, "charge": -0.14, "angle_from_the_leaving_atom": 81}], "other_changing_bonds": [{"atoms": "H11–H34", "length_ang": 1.011, "bond_order": 0.42}, {"atoms": "N13–H34", "length_ang": 1.32, "bond_order": 0.43}]}, {"point": "the products' complex", "molecules": "Si₁₀H₁₅O⁻ + NH₄⁺ + H₂ + 3 H₂O", "free_energy_at_25_C_kJ_per_mol": {"ωB97M-V": -25.4, "PBE0-D3(BJ)": -26.1, "r²SCAN-D4": -38.2, "LC-ωPBE-D3(BJ)": -24.6, "ωB97M-V in C-PCM": -19.0}, "energy_without_thermal_terms_by_ωB97M-V_kJ_per_mol": -70.9, "centre": "Si10", "centre's_charge": 0.78, "centre's_neighbours": [{"atoms": "Si10–H11", "group": "H₂, which leaves", "length_ang": 5.605, "bond_order": 0, "charge": 0.01}, {"atoms": "Si10–Si4", "group": "SiH(Si)(Si)", "length_ang": 2.364, "bond_order": 0.92, "charge": -0.04}, {"atoms": "Si10–Si8", "group": "SiH(Si)(Si)", "length_ang": 2.362, "bond_order": 0.92, "charge": -0.04}, {"atoms": "Si10–O14", "group": "O", "length_ang": 1.617, "bond_order": 0.9, "charge": -1.02, "hydrogen_bonds_accepted": 3}, {"atoms": "Si10–H31", "group": "H", "length_ang": 1.501, "bond_order": 0.88, "charge": -0.18}], "imaginary_modes_counted_as_real_per_cm": ["28i"]}], "barrier": {"at_25_C_kJ_per_mol": {"ωB97M-V": 95.7, "PBE0-D3(BJ)": 82.2, "r²SCAN-D4": 79.4, "LC-ωPBE-D3(BJ)": 91.1, "ωB97M-V in C-PCM": 100.9}, "range_over_the_methods_kJ_per_mol": 21.5, "that_range_as_percent_of_ωB97M-V's_barrier": 22, "by_ωB97M-V_it_runs": "from the separate reactants to saddle 2", "its_parts_by_ωB97M-V_kJ_per_mol": {"energy_in_a_vacuum": 26.2, "the_continuum": 17.9, "zero_point_energy": -4.4, "thermal_enthalpy": -0.1, "minus_T_times_entropy": 56.1}, "the_same_rise_by_the_structures'_B3LYP-D4_kJ_per_mol": 105.0}, "rates": [{"celsius": 25, "barrier_by_ωB97M-V_kJ_per_mol": 95.7, "log10_of_the_rate_per_second_with_1_mol_per_L_of_etchant": {"ωB97M-V": -4.0, "PBE0-D3(BJ)": -1.6, "r²SCAN-D4": -1.1, "LC-ωPBE-D3(BJ)": -3.2, "ωB97M-V in C-PCM": -4.9}, "log10_of_the_dilute_rate_constant_from_the_separate_reactants_by_ωB97M-V_L_per_mol_s": -4.0}, {"celsius": 80, "barrier_by_ωB97M-V_kJ_per_mol": 106.4, "log10_of_the_rate_per_second_with_1_mol_per_L_of_etchant": {"ωB97M-V": -2.9, "PBE0-D3(BJ)": -0.9, "r²SCAN-D4": -0.5, "LC-ωPBE-D3(BJ)": -2.2, "ωB97M-V in C-PCM": -3.6}}], "net_reaction": {"about": "That bond's reaction with the neutral reagent, between separate molecules in the continuum with no explicit water, each at 1 mol/L but for water, which is pure. Against eight measured equilibria, ωB97M-V's net reactions are 28 kJ/mol (109%) too favourable for the four in which HF replaces a borate's OH, and 6 (47%) off on average for the rest.", "smiles": "O + [SiH2]1[SiH]2[SiH2][SiH]3[SiH2][SiH]1[SiH2][SiH]([SiH2]2)[SiH2]3 >> O[SiH]1[SiH]2[SiH2][SiH]3[SiH2][SiH]([SiH2]2)[SiH2][SiH]1[SiH2]3 + [H][H]", "free_energy_at_25_C_kJ_per_mol": {"ωB97M-V": -44.1, "PBE0-D3(BJ)": -36.7, "r²SCAN-D4": -48.2, "LC-ωPBE-D3(BJ)": -39.9, "CCSD(T)": -41.1, "ωB97M-V in C-PCM": -51.5}, "energy_without_thermal_terms_by_ωB97M-V_kJ_per_mol": -32.3}, "other_saddles_or_held_points": {"about": "These are the structures' own B3LYP-D4 energies, with no thermal terms, above the reactants' complex. None is on the paths above.", "list": [{"between": ["the products' complex", "an intermediate with the bond broken and a new group on the centre"], "is_a_saddle": true, "energy_kJ_per_mol": 62.3, "changing_bonds_ang": ["H–H 1.14", "O–H 1.12"]}, {"between": ["intermediate 1", "an intermediate with the bond broken and a new group on the centre"], "is_a_saddle": true, "energy_kJ_per_mol": 81.1, "changing_bonds_ang": ["Si–H 2.40"]}]}, "starts_in_the_search": 9794, "series": ["Si–H on cages cut from silicon, in which what changes is the site", "SiH–H on an edge of a ten-atom cage cut from silicon and capped with H, as on a (100) face with each etchant"], "structures_ang": {"the separate cluster": ["Si 2.608 -0.470 -0.555", "Si 1.339 -1.629 1.045", "Si -0.480 -2.666 -0.016", "Si -1.821 -1.046 -1.058", "Si -0.543 0.114 -2.649", "Si 1.279 1.159 -1.601", "Si 0.479 2.664 0.014", "Si -0.793 1.516 1.619", "Si 0.545 -0.113 2.651", "Si -2.605 0.468 0.556", "H 3.126 -1.426 -1.574", "H 3.776 0.179 0.103", "H 2.189 -2.660 1.708", "H -1.287 -3.418 0.986", "H 0.016 -3.638 -1.030", "H -2.979 -1.706 -1.727", "H -0.052 -0.833 -3.688", "H -1.392 1.138 -3.322", "H 2.089 1.896 -2.615", "H -0.364 3.701 -0.643", "H 1.624 3.352 0.674", "H -1.299 2.478 2.642", "H -0.253 -0.840 3.678", "H 1.694 0.539 3.339", "H -3.433 -0.253 1.562", "H -3.466 1.494 -0.097"], "the reactants' complex": ["Si -3.487 1.175 1.297", "Si -2.819 0.086 3.265", "Si -1.104 1.331 4.275", "Si 0.730 1.488 2.818", "Si 0.069 2.545 0.829", "Si -1.671 1.337 -0.180", "Si -0.879 -0.810 -0.698", "Si -0.204 -1.898 1.270", "Si -2.031 -2.061 2.734", "Si 1.499 -0.675 2.327", "H 1.891 -1.363 3.589", "O 2.022 0.161 -3.974", "N -0.419 1.455 -4.103", "O 1.689 -2.498 -3.613", "O 3.199 0.391 -1.427", "O 3.102 -2.361 -1.265", "H -3.996 2.537 1.622", "H -4.594 0.417 0.649", "H -3.978 -0.021 4.199", "H -1.604 2.693 4.610", "H -0.681 0.675 5.544", "H 1.820 2.275 3.466", "H 1.230 2.609 -0.105", "H -0.366 3.941 1.112", "H -2.102 2.031 -1.428", "H 0.264 -0.707 -1.640", "H -1.953 -1.601 -1.360", "H 0.299 -3.264 0.938", "H -3.122 -2.853 2.100", "H -1.618 -2.768 3.979", "H 2.701 -0.602 1.454", "H 1.138 0.637 -3.997", "H 2.408 0.353 -3.090", "H -1.205 0.819 -3.950", "H -0.511 2.199 -3.407", "H -0.567 1.890 -5.016", "H 1.782 -1.529 -3.825", "H 2.156 -2.962 -4.323", "H 3.143 -0.578 -1.241", "H 2.598 0.806 -0.790", "H 2.597 -2.784 -0.555", "H 2.574 -2.515 -2.089"], "saddle 1": ["Si -3.134 -3.196 1.102", "Si -3.408 -2.352 -1.070", "Si -1.539 -2.924 -2.364", "Si 0.357 -1.909 -1.430", "Si 0.665 -2.839 0.703", "Si -1.178 -2.318 2.056", "Si -1.389 0.016 2.153", "Si -1.595 0.925 -0.004", "Si -3.514 -0.011 -0.988", "Si 0.343 0.488 -1.250", "H 0.317 0.877 -2.682", "O 3.191 3.010 -1.877", "N 1.153 3.204 1.473", "O 2.858 0.934 2.072", "O 0.757 2.862 -1.039", "O 4.530 1.555 -0.012", "H -4.313 -2.838 1.942", "H -3.055 -4.684 1.056", "H -4.665 -2.894 -1.666", "H -1.757 -2.449 -3.761", "H -1.403 -4.409 -2.426", "H 1.534 -2.344 -2.252", "H 1.885 -2.251 1.334", "H 0.861 -4.318 0.672", "H -1.004 -2.866 3.435", "H -2.592 0.378 2.957", "H -0.206 0.603 2.842", "H -1.861 2.384 0.151", "H -4.708 0.416 -0.203", "H -3.685 0.522 -2.370", "H 1.644 0.599 -0.555", "H 2.204 2.976 -1.614", "H 3.239 2.604 -2.755", "H 1.685 4.059 1.655", "H 0.290 3.240 2.023", "H 0.928 3.104 0.367", "H 2.381 0.119 1.853", "H 1.718 2.386 1.778", "H 4.894 0.775 -0.457", "H 0.066 3.417 -1.428", "H 4.047 2.056 -0.723", "H 3.461 1.091 1.302"], "intermediate 1": ["Si -1.013 -3.551 2.788", "Si -2.307 -3.581 0.831", "Si -0.899 -3.459 -1.041", "Si 0.551 -1.608 -1.018", "Si 1.718 -1.633 1.021", "Si 0.261 -1.582 2.857", "Si -1.117 0.298 2.602", "Si -2.184 0.164 0.511", "Si -3.646 -1.658 0.776", "Si -0.506 0.447 -1.461", "H -1.686 0.436 -2.373", "O 0.673 0.972 -2.763", "N 2.234 2.594 0.607", "O 0.776 3.632 -3.156", "O 0.799 4.664 -0.632", "O 3.131 1.198 -1.662", "H -1.910 -3.627 3.978", "H -0.117 -4.742 2.845", "H -3.099 -4.847 0.778", "H -0.073 -4.700 -1.134", "H -1.741 -3.420 -2.274", "H 1.586 -1.912 -2.061", "H 2.655 -0.475 1.092", "H 2.558 -2.866 1.080", "H 1.053 -1.548 4.125", "H -1.995 0.426 3.806", "H -0.210 1.490 2.641", "H -3.102 1.366 0.533", "H -4.568 -1.788 -0.394", "H -4.527 -1.635 1.985", "H -0.154 1.682 -0.707", "H 0.665 0.427 -3.566", "H 2.266 1.105 -2.146", "H 1.626 1.998 1.179", "H 2.999 2.948 1.190", "H 1.675 3.394 0.219", "H 0.699 2.643 -3.069", "H 0.020 3.901 -3.699", "H 0.731 4.316 -1.560", "H -0.116 4.716 -0.316", "H 2.622 2.038 -0.196", "H 3.673 1.778 -2.216"], "saddle 2": ["Si 1.027 -0.620 -4.211", "Si -0.770 -1.428 -2.931", "Si 0.136 -2.419 -1.006", "Si 1.238 -0.788 0.256", "Si 3.029 0.048 -1.013", "Si 2.209 1.006 -2.997", "Si 0.758 2.783 -2.485", "Si -1.051 1.981 -1.217", "Si -2.193 0.386 -2.492", "Si -0.245 0.971 0.749", "H -1.503 -0.379 0.137", "O 0.801 -0.877 4.320", "N -3.027 -1.448 1.540", "O 0.797 2.199 1.431", "O -1.924 -1.198 4.261", "O 1.461 1.760 4.021", "H 0.525 -0.026 -5.483", "H 1.943 -1.740 -4.572", "H -1.503 -2.457 -3.728", "H 1.087 -3.480 -1.456", "H -0.917 -3.098 -0.203", "H 1.802 -1.399 1.500", "H 4.002 -1.029 -1.353", "H 3.769 1.088 -0.240", "H 3.348 1.508 -3.822", "H 1.509 3.819 -1.718", "H 0.293 3.420 -3.751", "H -1.951 3.133 -0.903", "H -2.605 0.954 -3.812", "H -3.438 -0.059 -1.808", "H -1.112 0.892 1.948", "H 1.061 0.074 4.210", "H 1.204 -1.329 3.563", "H -2.171 -0.840 0.741", "H -3.154 -2.416 1.238", "H -2.669 -1.433 2.510", "H -3.935 -0.976 1.510", "H 1.530 2.535 0.893", "H -0.940 -1.090 4.282", "H -2.109 -1.910 4.892", "H 2.412 1.908 4.130", "H 1.274 1.967 3.069"], "the products' complex": ["Si 3.553 2.569 -1.145", "Si 3.056 2.911 1.123", "Si 3.215 0.869 2.269", "Si 1.697 -0.679 1.368", "Si 2.260 -1.009 -0.887", "Si 2.054 1.012 -2.061", "Si -0.129 1.848 -1.849", "Si -0.649 2.164 0.418", "Si 0.863 3.722 1.312", "Si -0.530 0.092 1.547", "H -1.318 -2.126 -3.540", "O -4.187 -3.103 -0.345", "N -1.239 -3.171 -0.468", "O -1.595 -0.971 0.955", "O -3.430 -0.441 -0.889", "O -3.341 -2.471 2.267", "H 4.951 2.072 -1.288", "H 3.457 3.861 -1.882", "H 4.016 3.896 1.704", "H 2.925 1.090 3.715", "H 4.608 0.348 2.170", "H 1.858 -1.979 2.089", "H 3.659 -1.509 -1.013", "H 1.370 -2.035 -1.500", "H 2.380 0.799 -3.503", "H -0.237 3.130 -2.603", "H -1.088 0.890 -2.467", "H -2.029 2.732 0.511", "H 0.751 5.026 0.598", "H 0.549 3.973 2.747", "H -0.760 0.380 3.002", "H -1.312 -1.482 -3.133", "H -4.044 -2.193 -0.690", "H -1.255 -2.266 0.117", "H -2.226 -3.460 -0.586", "H -2.712 -0.566 -0.202", "H -4.030 -2.990 0.620", "H -2.954 -0.281 -1.717", "H -0.711 -3.907 0.011", "H -0.819 -2.995 -1.386", "H -2.675 -1.845 1.855", "H -3.953 -1.904 2.759"]}, "run_times": ["search by a learned potential (OrbMol-v2) plus a model of solvation (42 atoms): 952 s on 32 vCPUs (AMD EPYC).", "convergence of saddles, with the descents to their ends, by B3LYP-D4 in C-PCM water, in PySCF, 4 runs (42 atoms): 2,058 to 3,569 s each on 32 vCPUs (AMD EPYC, Intel Xeon).", "relaxation of the lowest candidates by B3LYP-D4 in C-PCM water, in PySCF, 3 runs (42 atoms): 1,087 to 2,075 s each on 32 vCPUs (AMD EPYC, Intel Xeon).", "vibrations by B3LYP-D4 in C-PCM water, in PySCF, 17 runs (26 to 42 atoms): 543 to 2,046 s each on 32 vCPUs (AMD EPYC, Intel Xeon).", "def2-TZVPD single points in PySCF, in four functionals in SMD water, and in ωB97M-V also in C-PCM and a vacuum, 6 runs (42 atoms): 974 to 1,279 s each on 16 vCPUs (AMD EPYC, Intel Xeon).", "search by a learned potential (OrbMol-v2) plus a model of solvation, 3 runs (16 to 27 atoms): 37 to 433 s each on 16 vCPUs (AMD EPYC).", "relaxation of the lowest candidates by B3LYP-D4 in C-PCM water, in PySCF, 2 runs (26 to 27 atoms): 52 to 231 s each on 16 vCPUs (AMD EPYC).", "relaxation of the lowest candidates by B3LYP-D4 in C-PCM water, in PySCF, 3 runs (2 to 16 atoms): 12 to 155 s each on 4 vCPUs (AMD EPYC).", "vibrations by B3LYP-D4 in C-PCM water, in PySCF, 3 runs (2 to 16 atoms): 4 to 267 s each on 4 vCPUs (AMD EPYC).", "search by a learned potential (OrbMol-v2) plus a model of solvation, 2 runs (2 to 3 atoms): 10 to 13 s each on 4 vCPUs (AMD EPYC).", "def2-TZVPD single points in PySCF, in four functionals in SMD water, and in ωB97M-V also in C-PCM and a vacuum, 4 runs (2 to 26 atoms): 5 to 874 s each on 4 vCPUs (AMD EPYC).", "def2-TZVPD single points in PySCF, in four functionals in SMD water, and in ωB97M-V also in C-PCM and a vacuum (27 atoms): 688 s on 8 vCPUs (AMD EPYC)."]}